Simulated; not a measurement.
{"formula": "CuGaTe2", "space_group": "I-42d", "property": "point defect", "of": {"defect": "Te vacancy"}, "method": {"name": "r²SCAN+rVV10 supercell at one k-point, searched from several starting structures in PBEsol, corrected for its size, and set against HSE06's band edges", "program": "VASP 6.6.1, with our DFT code for the band edges and the permittivity, and pydefect 0.10.1 for the correction", "known_error": "Seven anion vacancies' levels were 0.6 eV from measured ones on average; formation energies were 0.5 eV off for Schottky and Frenkel pairs, nearly all in halides, and a like calculation of neutral oxygen vacancies was 0.8 eV off."}, "notes": ["Charges from +2 to −4 were calculated, in a supercell of 48 atoms whose images lie 11.2 Å apart. There, at one mean-value k-point, away from Γ, VASP relaxed 22 defect structures with PBEsol, and then, with r²SCAN+rVV10, the best at each charge that the defect held. A relaxation stops, often at its first step in the second functional, once it is predicted to gain under 4 meV more in the first or 8 meV in the second, and that gain is counted. One that runs out of steps may have up to 50 meV left. The size correction (after Kumagai and Oba) uses a static permittivity of 13.0 to 13.7 by axis.", "Only the nearest neighbours are listed, so longer bonds may be left out.", "The remaining notes are on the crystal's structure and ground state.", "r²SCAN+rVV10 puts Cu's and Ag's filled d levels too high, so such a compound's gap is typically 0.6 to 1.1 eV too narrow, and can close.", "With spin–orbit coupling a gap in r²SCAN+rVV10 is usually too narrow, so it needn't be nearer the real one than the gap without."], "caution": "Some of these results are doubtful; see the notes after them.", "values": {"host_band_gap_eV": 1.39, "stable_charges": [2, 0, -1, -2], "further_charges_may_be_stable": true, "transition_levels": [{"charges": "+2/0", "above_valence_band_eV": null, "below_conduction_band_eV": null}, {"charges": "0/-1", "above_valence_band_eV": null, "below_conduction_band_eV": null}, {"charges": "-1/-2", "above_valence_band_eV": null, "below_conduction_band_eV": null}], "formation_energy_with_fermi_level_at_valence_band_top_eV": {"+2": 2.47, "0": null, "-1": null, "-2": 3.78}, "formation_energy_with_fermi_level_in_mid_gap_eV": 2.38, "growth_for_these_energies": {"favours_the_defect": "most", "chemical_potentials_from_elements_at_0_K_eV": {"Te": -0.43}, "in_equilibrium_with": ["solid Cu₃Ga from the Materials Project", "solid GaTe from the Materials Project"]}, "opposite_growth": {"chemical_potentials_from_elements_at_0_K_eV": {"Te": 0.0}, "in_equilibrium_with": ["elemental Te"], "adds_to_formation_energy_eV": 0.43}, "unpaired_electrons": {"+2": 0, "0": 0, "-1": 1, "-2": 0}}, "structure": {"cell": {"a": 5.998, "c": 11.964}, "sites": [["Cu", "4a", 0, 0, 0], ["Ga", "4b", 0, 0, 0.5], ["Te", "8d", 0.2383, 0.25, 0.125]], "relaxed_in": "r²SCAN+rVV10", "starting_structure": "a calculated one from the Materials Project"}, "ground_state": {"method": "r²SCAN+rVV10", "program": "our DFT code", "energy_above_hull_meV_per_atom": 0, "magnetic_order": "none"}, "notes_on_the_results": {"notes": ["Aligned by the mean electrostatic potential, HSE06's valence-band top lies 0.40 eV below r²SCAN+rVV10's, and its conduction-band bottom 0.21 eV above r²SCAN+rVV10's, whose gap is 0.78 eV with the supercell's settings. These values leave out spin–orbit coupling, which narrows the ground state's gap by 0.19 eV. Unless it is said below, a deep level stays put while those edges move, so its depth changes by that edge's shift.", "At a charge of 0 and −1 the hole has a wide orbital made of the band's own states, so that hole's energy is counted from the valence-band top, and moves with it from r²SCAN to HSE06. It isn't clear whether one of its orbitals shifts with a band edge from r²SCAN to HSE06, which leaves its acceptor level (between 0.40 and 0.79 eV above the valence-band top) and its level (−1/−2) unsettled.", "At a charge of +2, its 2 nearest Cu (at first 2.55 Å away) move about 0.55 Å outwards, and its 2 nearest Ga (at first 2.64 Å away) move about 0.6 Å outwards. At a charge of 0, its 2 nearest Cu (at first 2.55 Å away) move about 0.5 Å outwards, and its 2 nearest Ga (at first 2.64 Å away) move about 0.6 Å inwards. At a charge of −1, with one unpaired electron and 52% of the atoms' spin on two Ga and two Te, its 2 nearest Cu (at first 2.55 Å away) move about 0.45 Å outwards, and its 2 nearest Ga (at first 2.64 Å away) move about 0.75 Å inwards. At a charge of −2, one Cu atom nearby moves 1.4 Å towards the site, and then has 2 Ga at 2.43 to 2.62 Å and 1 Cu at 2.61 Å, while one other Cu atom moves 0.7 Å towards the site. At a charge of −4, one Cu atom nearby moves 1.9 Å towards the site, and then has 2 Ga at 2.36 Å, 1 Cu at 2.42 Å and 1 Te at 2.56 Å, while one other Cu atom moves 1.0 Å towards the site.", "At a charge of −1 the defect can capture an electron from the conduction-band bottom, which frees 0.98 eV. Its luminescence isn't settled, since its level (−1/−2) turns on whether one of its orbitals moves with a band edge, which is in doubt, so these numbers are only for information. The atoms then rearrange, by 20.1 amu^½ Å in mass-weighted distance, and give 0.38 eV to phonons, so the emission peaks at 0.61 eV. Of that relaxation, 0.08 eV is the correction for the cell's size, mostly for the ions' polarisation beyond it. The motion and its forces are only those within the cell. An atom moves by 1.5 Å or more, so that distance is too long if a like site lies nearer. By the forces that set off that motion, the phonons' mean energy is 10 meV, and so the Huang–Rhys factor is 39. That makes the band 0.14 eV wide at half its height in the cold, and 0.33 eV at 300 K. The two states' parabolas cross 0.24 eV up, which is the classical barrier to capture without light. Any error in HSE06's gap passes into these energies.", "At a charge of −4 the defect has more electrons than its kind usually holds. The extra electrons may be trapped on the host's atoms beside it, and no run shows whether they would be lower if trapped far away.", "A charge more negative than −2 would be unusual for this defect, and isn't counted. Whether a charge more negative than −2 is stable isn't known, since that turns on an energy that this method can't give.", "These numbers aren't settled, and are only for information. With the Fermi level at the valence-band top, the formation energy came out at 2.97 eV at a charge of 0, 3.37 eV at −1, 5.28 eV at −3 and 6.51 eV at −4. Counted from the valence-band top, the runs put the level (+2/0) at 0.25 eV, the level (0/−1) at 0.40 eV, the level (−1/−2) at 0.41 eV and the level (−2/−4) at 1.37 eV.", "The remaining notes are on the crystal's structure and ground state.", "Learned potentials relaxed some other structures of this formula and put them higher, and DFT didn't calculate them, so one may still be lower."]}, "run_times": {"this_property": ["Our DFT code, r²SCAN single point, 2 runs (8 atoms): 7 s (75 k-points) and 12 s (200 k-points) on 4 vCPUs (AMD EPYC).", "Our DFT code, r²SCAN single point with band energies, 3 runs (8 atoms): from 9 s (147 k-points, bands at 3 k-points) to 21 s (147 k-points, bands at 70 k-points) on 4 vCPUs (AMD EPYC), summing to 39 s.", "Our DFT code, HSE06 single point with band energies (8 atoms, 75 k-points, bands at 2 k-points): 49 s on 16 vCPUs (AMD EPYC).", "Our DFT code, r²SCAN DFPT Γ-point phonons, permittivity and Born charges with their ground state (8 atoms, 147 k-points, further k-points of its own for the field's response): 54 s on 16 vCPUs (AMD EPYC).", "pydefect, finite-size charge corrections, 26 runs: 1 to 4 s each on 4 vCPUs (AMD EPYC), summing to 63 s.", "Its runs, timed or not, include those on the perfect crystal, and any on an element, but not those behind its hull of competing phases."]}}